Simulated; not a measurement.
{"formula": "Tm6UO12", "space_group": "R-3", "property": "point defect", "of": {"defect": "Tm on U's site"}, "method": {"name": "r²SCAN supercell at one k-point, searched from several starting structures in PBEsol, relaxed in VASP, given its energies by single points in our DFT code, corrected for its size, and set against HSE06's band edges, with the 4f electrons of Tm held in the core, as many as Tm³⁺ has", "program": "VASP 6.6.1 for the supercells' structures, with our DFT code for their energies, our DFT code for the band edges and the permittivity, and pydefect 0.10.1 for the correction", "known_error": "This sort of defect wasn't checked systematically, but donors' levels deeper than 0.1 eV were 0.4 eV from measured ones on average, and anion vacancies' 0.6 eV; any level at which the 4f shell of Tm gains or loses an electron is missing, and so is any charge that needs one, and localised holes were up to 0.8 eV too deep; formation energies were 0.5 eV off for Schottky and Frenkel pairs, nearly all in halides, and a like calculation of neutral oxygen vacancies was 0.8 eV off. All those tests but the oxygen vacancies' had VASP's energies for the supercells, and not our DFT code's. The cells weren't relaxed again in our DFT code, which would usually change the energies only slightly. A capture's relaxation and emission peak are more sensitive to that."}, "notes": ["Charges from +1 to −3 were calculated, in a supercell of 76 atoms whose images lie 9.8 Å apart. There, at one mean-value k-point, away from Γ, VASP relaxed 14 defect structures with PBEsol, and then, with r²SCAN, the best at each charge that the defect held. A relaxation stops, often at its first step in the second functional, once it is predicted to gain under 4 meV more in the first or 8 meV in the second, and that gain is counted. One that runs out of steps may have up to 50 meV left. The size correction (after Kumagai and Oba) uses a static permittivity of 13.9 to 15.1 by axis.", "The remaining notes are on the crystal's structure and ground state.", "Tm is calculated as trivalent, with its 4f electrons held in the core, so their moment and levels are left out. Its PAW file is pslibrary's, regenerated with an added f projector that was set by agreement with VASP.", "Tm's empty 4f level may really lie below the conduction band, and narrow the gap.", "Where empty 5f levels set the gap, that in r²SCAN can be far narrower than a hybrid functional's, and we haven't tested it against measurement.", "The ground state's values with spin–orbit coupling are our DFT code's without it, plus the changes that VASP finds in r²SCAN, since our DFT code can't add it with our PAW files that hold 4f electrons in the core."], "caution": "Some of these results are doubtful; see the notes after them.", "values": {"host_band_gap_eV": 3.72, "stable_charges": null, "transition_levels": [{"charges": "0/-1", "above_valence_band_eV": null, "below_conduction_band_eV": null}, {"charges": "-1/-2", "above_valence_band_eV": null, "below_conduction_band_eV": null}, {"charges": "-2/-3", "above_valence_band_eV": null, "below_conduction_band_eV": null}], "formation_energy_with_fermi_level_at_valence_band_top_eV": {"0": null, "-1": null, "-2": 6.89, "-3": 8.42}, "formation_energy_with_fermi_level_in_mid_gap_eV": 2.84, "growth_for_these_energies": {"favours_the_defect": "most", "chemical_potentials_from_elements_at_0_K_eV": {"Tm": -8.39, "U": -11.16}, "in_equilibrium_with": ["O₂ gas at 1000 K and 1 bar", "solid Tm₂O₃ from the Materials Project"]}, "opposite_growth": {"chemical_potentials_from_elements_at_0_K_eV": {"Tm": -5.27, "U": -4.92}, "in_equilibrium_with": ["solid Tm₂O₃ from the Materials Project", "solid TmUO₄ (structure by analogy)"], "adds_to_formation_energy_eV": 3.12}, "unpaired_electrons_outside_4f_shells": {"-1": null, "-2": 1, "-3": 0}, "capture_of_a_carrier": {"charge_before": -2, "captures": "electron", "zero_phonon_line_eV": 2.19, "relaxation_energy_eV": 1.01, "mean_phonon_energy_meV": 46, "huang_rhys_factor": 22.1, "classical_barrier_to_nonradiative_capture_eV": 0.34, "emission_peak_if_radiative_eV": 1.18, "emission_width_at_300_K_eV": 0.6}}, "structure": {"cell": {"a": 9.787, "c": 9.18}, "sites": [["Tm", "18f", 0.0356, 0.2499, 0.6403], ["U", "3a", 0, 0, 0], ["O", "18f", 0.029, 0.2187, 0.3964], ["O", "18f", 0.0331, 0.1976, 0.8851]], "relaxed_in": "r²SCAN", "starting_structure": "a calculated one from the Open Quantum Materials Database"}, "ground_state": {"method": "r²SCAN", "program": "our DFT code", "energy_above_hull_meV_per_atom": 0, "magnetic_order_without_4f_moments": "none"}, "notes_on_the_results": {"notes": ["Those differ slightly, which adds to the error of any difference between the runs, and can by itself fail a check.", "Aligned by the mean electrostatic potential, HSE06's valence-band top lies 0.73 eV below r²SCAN's, and its conduction-band bottom 0.88 eV above r²SCAN's, whose gap is 2.11 eV with the supercell's settings. These values leave out spin–orbit coupling, which narrows the ground state's gap by 0.18 eV. The 4f electrons of Tm are held in the core, so any band edge, level or trapping that they would bring is left out. Unless it is said below, a deep level stays put while those edges move, so its depth changes by that edge's shift.", "The formation energies and levels are from single points in our DFT code with r²SCAN, at the same k-point, on the structures that VASP relaxed: the perfect cell's and the defect's at charges of −1, −2 and −3, and also as the trapped hole distorts it. The elements' energies are our DFT code's too, as the chemical potentials are. The structures, the spins, the orbitals that decide which states count, the band masses and the relaxation that follows a capture are VASP's. So are r²SCAN's own gap and band edges above, and the energy by which the perfect crystal traps a carrier, which therefore compares only roughly with the energies here. Our DFT code holds the 4f electrons of Tm in the core too, with an f projector that was set by agreement with VASP.", "The level (0/−1) isn't settled: at a charge of 0, its hole might trap itself in so polar a crystal, and no distortion that would trap it was calculated. The level (−1/−2) isn't settled, since if the localised hole comes out too deep, it comes out too near the valence band. At the level (−2/−3) the hole is localised on a single O (one with 4 Tm neighbours). Its energy is taken from the orbital that it empties, in the distorted cell with that orbital filled, since r²SCAN would spread it out, and moves with the valence-band top from r²SCAN to HSE06. It isn't known whether the defect can turn positive.", "At a charge of −3, it has 6 O at 2.21 Å, where U had 6 O at 2.08 Å. At a charge of −1, it has 6 O at 2.08 to 2.25 Å, where U had 6 O at 2.08 Å, and lies 0.3 Å off the site, and two O have formed a bond of 1.54 Å. At a charge of −2 the defect has the localised hole. 64% of its orbital is on one O. The O's 4 bonds to Tm, of 2.18 to 2.54 Å, lengthen by between 0.06 and 0.29 Å.", "At a charge of −2 the defect can capture an electron from the conduction-band bottom, which frees 2.19 eV. The atoms then move, by 3.6 amu^½ Å in mass-weighted distance, and give 1.01 eV to phonons, so the emission peaks at 1.18 eV. Of that relaxation, 0.32 eV is the correction for the cell's size, mostly for the ions' polarisation beyond it. The motion and its forces are only those within the cell. By the forces that set off that motion, the phonons' mean energy is 46 meV, and so the Huang–Rhys factor is 22. That makes the band 0.51 eV wide at half its height in the cold, and 0.60 eV at 300 K. The two states' parabolas cross 0.34 eV up, which is the classical barrier to capture without light. Any error in HSE06's gap passes into these energies. Stiff modes rule the phonons' mean energy, so the Huang–Rhys factor is a lower bound. This isn't the light of a transition within Tm's own d or f shells, which wasn't calculated. The electron is taken from its band's edge, though by this method it first traps itself in this crystal, by 0.74 eV, which would lower the zero-phonon line by as much. In our tests in GaN, this method's emission peaks were 0.15 to 0.9 eV too low.", "Much of the conduction-band bottom lies on U, whose 5f levels r²SCAN misplaces, so the defect's levels are less sure than usual.", "These further numbers aren't settled. With a calculated band mass of 2.1 free-electron masses, a hydrogen-like model would bind the hole at a charge of 0 by roughly 0.14 eV.", "By this method a hole also traps itself in the perfect crystal, by 0.65 eV, so no more than the rest of its depth binds it to the defect.", "O₂ is taken as no richer than at 1000 K and 1 bar, and all else is at 0 K. With the Fermi level near enough to the conduction-band bottom its energy is below zero, so it would form until it had pushed the Fermi level back.", "The size correction reaches 1.7 eV, so the energy at a charge of −3 is less sure. This Tm has no valence electron left to give once the defect's charge is −3, so at −1 the further holes are on the host's atoms. Only the nearest neighbours are listed, so longer bonds may be left out. HSE06 often makes so wide a gap too narrow, by a few tenths of an eV or, in the widest, by over 2 eV, so levels may lie further from one edge or both than is given, and one just inside the true gap may be missed. The edges' error also passes into the formation energies of charged states, and of those with a shallow or localised carrier.", "With two or more holes, this defect may have a lower structure than the search found, since two O atoms can then bond, and not every pair was tried. So the values that this is likeliest to change aren't given, and the others are for the structures that were found."]}, "run_times": {"this_property": ["Our DFT code, r²SCAN single point (19 atoms, 54 k-points): 11 s on 4 vCPUs (AMD EPYC).", "Our DFT code, HSE06 single point with band energies (19 atoms, 54 k-points, bands at 1 k-point): 93 s on 16 vCPUs (AMD EPYC).", "Our DFT code, r²SCAN single point with band energies (19 atoms, 100 k-points, bands at 4 k-points): 16 s on 4 vCPUs (AMD EPYC).", "Our DFT code, r²SCAN DFPT Γ-point phonons, permittivity and Born charges with their ground state (19 atoms, 81 k-points, 200-point k-mesh for the field's response in a reduced basis): 10 min on 16 vCPUs (AMD EPYC).", "pydefect, finite-size charge corrections, 20 runs: 2 to 4 s each on 4 vCPUs, summing to 51 s.", "Our DFT code, r²SCAN single point, 5 runs (76 atoms, 1 k-point): from 11 s to 95 s (spin-polarised, charged cell) on 16 vCPUs (Intel Xeon), summing to 4.2 min.", "Our DFT code, r²SCAN single point with band energies (19 atoms, 100 k-points, bands at 14 k-points): 6 s on 16 vCPUs (Intel Xeon).", "Its runs, timed or not, include those on the perfect crystal, and any on an element, but not those behind its hull of competing phases."]}}